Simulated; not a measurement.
{"formula": "Sr2Mg2Sb3", "space_group": "C2/m", "property": "effective masses", "method": {"name": "r²SCAN+rVV10 without spin–orbit coupling or phonons, as the bare bands' conductivity masses, averaged over each edge's carriers at 300 K", "program": "The DFT code and BoltzTraP2 26.3.1", "known_error": "In our tests against HSE06 with spin–orbit coupling, r²SCAN's mean masses were 8% off for the electrons of 12 semiconductors and 13% off for the holes of nine, which were mostly too light."}, "notes": ["A carrier's mass is the harmonic mean over directions.", "The distance to the next band is the least at one k-point, among the states within 0.1 eV of the edge.", "Spin–orbit coupling on its heavy atoms can change the masses markedly.", "Coordinates of k are in the reciprocal axes of the conventional cell.", "The remaining notes are on the crystal's structure and ground state.", "Without spin–orbit coupling, a narrow gap in r²SCAN+rVV10 of a compound of Sb, Te, Hg or Tl can be too wide as well as too narrow."], "structure": {"cell": {"a": 17.389, "b": 4.718, "c": 13.083, "beta": 125.79}, "sites": [["Sr", "4i", 0.1091, 0, 0.4581], ["Sr", "4i", 0.233, 0, 0.832], ["Mg", "4i", 0.0859, 0, 0.1568], ["Mg", "4i", 0.4582, 0, 0.1834], ["Sb", "4i", 0.1197, 0, 0.9678], ["Sb", "4i", 0.3435, 0, 0.6894], ["Sb", "4i", 0.4179, 0, 0.3719]], "relaxed_in": "r²SCAN+rVV10", "starting_structure": "a calculated one from the Alexandria database"}, "values": {"electron_mass_mₑ": 0.5, "electron_masses_by_direction_mₑ": {"at 17° from the normal to the bc plane": 0.3, "along b": 0.41, "at 17° from c": 4.2}, "electron_density_of_states_mass_mₑ": 0.76, "effective_density_of_conduction_states_at_300_K_per_cm3": 1.7e+19, "conduction_bottom_at": "zone-boundary point k = (1, 0, −0.5)", "distance_to_the_next_conduction_band_eV": 0.6, "hole_mass_mₑ": 0.44, "hole_masses_by_direction_mₑ": {"along b": 0.19, "at 17° from c": 0.79, "at 17° from the normal to the bc plane": 3.2}, "hole_density_of_states_mass_mₑ": 0.95, "effective_density_of_valence_states_at_300_K_per_cm3": 2.3e+19, "valence_top_at": "zone-boundary point k = (1, 0, 0)", "distance_to_the_next_valence_band_eV": 0.25}, "ground_state": {"method": "r²SCAN+rVV10", "program": "dft", "energy_above_hull_meV_per_atom": 15, "magnetic_order": "none"}, "run_times": {"this_property": ["r²SCAN+rVV10 single point with band energies, 7 runs (14 atoms, 81 k-points): from 9 s (bands at 1 k-point) to 27 s (bands at 255 k-points) on 16 vCPUs (AMD EPYC), summing to 2.4 min.", "BoltzTraP2, band interpolation and Boltzmann transport (14 atoms, 4 bands, 693 irreducible k-points): 15 s on 4 vCPUs (Intel Xeon).", "Together these used 40 vCPU-minutes."]}}